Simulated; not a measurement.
{"series": "The ions of Mn(O)X2, in the gas", "what_changes": "the ligand X", "about": "These values are gathered from the members' own records, and the series may have further members that aren't given here. A pair of members is compared in the methods that have both. The methods disagree on it if two put it in opposite orders, each by more than any stated margin, and it's otherwise too close to tell if one is within that margin. Signs are counted likewise. A percentage is null where the mean size is within the margin. Agreement between methods doesn't show that they're right.", "quantities": [{"quantity": "the vertical ionisation energy, in eV", "methods_and_checks": ["Single points in PySCF, in a triple-zeta basis with diffuse functions (quadruple zeta for CCSD(T)), on ωB97X-D3(BJ) structures, with a shared spin–orbit shift and, unless the value is vertical, zero-point energy. A member may never have been made. The check that follows covers only the members that are marked as within it. On 24 measured vertical ionisation energies of transition metals' compounds (d⁰ and d¹⁰ halides and oxides, metallocenes and two carbonyls), ωB97M-V is off by a mean of 0.22 eV (2.3%), which passes the limit of 5% that was set beforehand, as do its trends."], "members": [{"member": "MnOF2 (X = F)", "note": "In ωB97M-V, MnOF2⁺ at the neutral's structure is a mixture of spins (⟨S²⟩ is 2.53, against 2.00 for a pure triplet), and no energy is corrected for that. In the reference determinant of CCSD(T), MnOF2 is a mixture of spins (⟨S²⟩ is 4.24, against 3.75 for a pure quartet), which makes CCSD(T) and B2GP-PLYP-D3(BJ) less sure.", "ωB97M-V": 11.75, "PBE0-D3(BJ)": 11.63, "r²SCAN-D4": 11.12, "B2GP-PLYP-D3(BJ)": 11.26, "CCSD(T)": 11.54}, {"member": "MnOCl2 (X = Cl)", "note": "In ωB97M-V, MnOCl2⁺ at the neutral's structure is a mixture of spins (⟨S²⟩ is 2.48, against 2.00 for a pure triplet), and no energy is corrected for that. In the reference determinant of CCSD(T), MnOCl2 is a mixture of spins (⟨S²⟩ is 4.33, against 3.75 for a pure quartet), which makes CCSD(T) and B2GP-PLYP-D3(BJ) less sure.", "ωB97M-V": 11.03, "PBE0-D3(BJ)": 10.79, "r²SCAN-D4": 10.26, "B2GP-PLYP-D3(BJ)": 10.98, "CCSD(T)": 10.74}, {"member": "MnOBr2 (X = Br)", "note": "In ωB97M-V, MnOBr2⁺ at the neutral's structure is a mixture of spins (⟨S²⟩ is 2.51, against 2.00 for a pure triplet), and no energy is corrected for that. In B2GP-PLYP-D3(BJ), MnOBr2⁺ at the neutral's structure slid away from the electronic state that it started in. Its own record has more doubts.", "ωB97M-V": 10.68, "PBE0-D3(BJ)": 10.37, "r²SCAN-D4": 9.83, "B2GP-PLYP-D3(BJ)": 11.01, "CCSD(T)": 10.41}, {"member": "MnO(OH)2 (X = OH, hydroxo)", "note": "In ωB97M-V, MnO(OH)2⁺ at the neutral's structure is a mixture of spins (⟨S²⟩ is 2.45, against 2.00 for a pure triplet), and no energy is corrected for that. In the reference determinant of CCSD(T), MnO(OH)2 is a mixture of spins (⟨S²⟩ is 4.18, against 3.75 for a pure quartet), which makes CCSD(T) and B2GP-PLYP-D3(BJ) less sure.", "ωB97M-V": 10.28, "PBE0-D3(BJ)": 10.11, "r²SCAN-D4": 9.58, "B2GP-PLYP-D3(BJ)": 10.33, "CCSD(T)": 10.05}], "agreement": {"margin": 0.05, "all methods": {"on_each_member's_sign": {"agree": 4, "disagree": 0}, "on_each_pair's_order": {"agree": 5, "disagree": 0, "too_close_to_tell": 1}}, "PBE0-D3(BJ) against ωB97M-V": {"on_each_member's_sign": {"agree": 4, "disagree": 0}, "on_each_pair's_order": {"agree": 6, "disagree": 0}, "mean_difference": -0.21, "mean_absolute_difference_as_percent_of_the_mean_size": 1.9, "mean_absolute_difference_in_changes_between_members_as_percent_of_their_mean_size": 13.4}, "r²SCAN-D4 against ωB97M-V": {"on_each_member's_sign": {"agree": 4, "disagree": 0}, "on_each_pair's_order": {"agree": 6, "disagree": 0}, "mean_difference": -0.737, "mean_absolute_difference_as_percent_of_the_mean_size": 6.7, "mean_absolute_difference_in_changes_between_members_as_percent_of_their_mean_size": 15.3}, "B2GP-PLYP-D3(BJ) against ωB97M-V": {"on_each_member's_sign": {"agree": 4, "disagree": 0}, "on_each_pair's_order": {"agree": 5, "disagree": 0, "too_close_to_tell": 1}, "mean_difference": -0.04, "mean_absolute_difference_as_percent_of_the_mean_size": 2.1, "mean_absolute_difference_in_changes_between_members_as_percent_of_their_mean_size": 53.8}, "CCSD(T) against ωB97M-V": {"on_each_member's_sign": {"agree": 4, "disagree": 0}, "on_each_pair's_order": {"agree": 6, "disagree": 0}, "mean_difference": -0.25, "mean_absolute_difference_as_percent_of_the_mean_size": 2.3, "mean_absolute_difference_in_changes_between_members_as_percent_of_their_mean_size": 5.9}}}, {"quantity": "the adiabatic ionisation energy, in eV", "methods_and_checks": ["Single points in PySCF, in a triple-zeta basis with diffuse functions (quadruple zeta for CCSD(T)), on ωB97X-D3(BJ) structures, with a shared spin–orbit shift and, unless the value is vertical, zero-point energy. A member may never have been made. Each ion has the lowest form that any start reached. Other isomers weren't searched for, and may lie lower. The check that follows covers only the members that are marked as within it. On 23 measured adiabatic ionisation energies of transition metals' compounds (small oxides, carbonyls, Cp compounds and three monofluorides), ωB97M-V is off by a mean of 0.22 eV (2.9%), which passes the limit of 5% that was set beforehand, as do its trends."], "members": [{"member": "MnOF2 (X = F)", "note": "In the reference determinant of CCSD(T), MnOF2 is a mixture of spins (⟨S²⟩ is 4.24, against 3.75 for a pure quartet), which makes CCSD(T) and B2GP-PLYP-D3(BJ) less sure. In ωB97M-V, MnOF2⁺ is a mixture of spins (⟨S²⟩ is 2.45, against 2.00 for a pure triplet), and no energy is corrected for that.", "ωB97M-V": 11.54, "PBE0-D3(BJ)": 11.42, "r²SCAN-D4": 10.94, "B2GP-PLYP-D3(BJ)": 11.07, "CCSD(T)": 11.33}, {"member": "MnOCl2 (X = Cl)", "note": "MnOCl2⁺ has 1 new O–Cl contact at a bonding distance (1.65 Å). So this value isn't comparable with an intact ion's. In r²SCAN-D4 the adiabatic ionisation energy is above the vertical one, by up to 0.44 eV in electronic energy, which a method's own lowest structures and states couldn't give. These are single points on ωB97X-D3(BJ)'s, so at least one of the two values is poor there. In the reference determinant of CCSD(T), MnOCl2 is a mixture of spins (⟨S²⟩ is 4.33, against 3.75 for a pure quartet), which makes CCSD(T) and B2GP-PLYP-D3(BJ) less sure.", "ωB97M-V": 10.24, "PBE0-D3(BJ)": 10.25, "r²SCAN-D4": 10.69, "B2GP-PLYP-D3(BJ)": 10.0, "CCSD(T)": 10.58}, {"member": "MnOBr2 (X = Br)", "note": "MnOBr2⁺ has 1 new O–Br contact at a bonding distance (1.80 Å). So this value isn't comparable with an intact ion's. In r²SCAN-D4 the adiabatic ionisation energy is above the vertical one, by up to 0.27 eV in electronic energy, which a method's own lowest structures and states couldn't give. These are single points on ωB97X-D3(BJ)'s, so at least one of the two values is poor there. In the reference determinant of CCSD(T), MnOBr2 is a mixture of spins (⟨S²⟩ is 4.36, against 3.75 for a pure quartet), which makes CCSD(T) and B2GP-PLYP-D3(BJ) less sure. Its own record has more doubts.", "ωB97M-V": 9.69, "PBE0-D3(BJ)": 9.68, "r²SCAN-D4": 10.11, "B2GP-PLYP-D3(BJ)": 9.37, "CCSD(T)": 9.95}, {"member": "MnO(OH)2 (X = OH, hydroxo)", "note": "The methods disagree on the spin of MnO(OH)2⁺: the singlet is lower in B2GP-PLYP-D3(BJ), by up to 1.58 eV. The relaxed MnO(OH)2⁺ is taken as the triplet in every method. CCSD(T) is unsure, since its triples move it by 0.63 eV for this value. Its own record has more doubts.", "ωB97M-V": 9.99, "PBE0-D3(BJ)": 9.86, "r²SCAN-D4": 9.34, "B2GP-PLYP-D3(BJ)": 9.65, "CCSD(T)": 9.72}], "agreement": {"margin": 0.05, "all methods": {"on_each_member's_sign": {"agree": 4, "disagree": 0}, "on_each_pair's_order": {"agree": 5, "disagree": 1}}, "PBE0-D3(BJ) against ωB97M-V": {"on_each_member's_sign": {"agree": 4, "disagree": 0}, "on_each_pair's_order": {"agree": 6, "disagree": 0}, "mean_difference": -0.0625, "mean_absolute_difference_as_percent_of_the_mean_size": 0.7, "mean_absolute_difference_in_changes_between_members_as_percent_of_their_mean_size": 9.1}, "r²SCAN-D4 against ωB97M-V": {"on_each_member's_sign": {"agree": 4, "disagree": 0}, "on_each_pair's_order": {"agree": 5, "disagree": 1}, "mean_difference": -0.095, "mean_absolute_difference_as_percent_of_the_mean_size": 5.1, "mean_absolute_difference_in_changes_between_members_as_percent_of_their_mean_size": 74.5}, "B2GP-PLYP-D3(BJ) against ωB97M-V": {"on_each_member's_sign": {"agree": 4, "disagree": 0}, "on_each_pair's_order": {"agree": 6, "disagree": 0}, "mean_difference": -0.342, "mean_absolute_difference_as_percent_of_the_mean_size": 3.3, "mean_absolute_difference_in_changes_between_members_as_percent_of_their_mean_size": 12.2}, "CCSD(T) against ωB97M-V": {"on_each_member's_sign": {"agree": 4, "disagree": 0}, "on_each_pair's_order": {"agree": 5, "disagree": 1}, "mean_difference": 0.03, "mean_absolute_difference_as_percent_of_the_mean_size": 2.6, "mean_absolute_difference_in_changes_between_members_as_percent_of_their_mean_size": 39.7}}}, {"quantity": "the adiabatic electron affinity, in eV", "methods_and_checks": ["Single points in PySCF, in a triple-zeta basis with diffuse functions (quadruple zeta for CCSD(T)), on ωB97X-D3(BJ) structures, with a shared spin–orbit shift and, unless the value is vertical, zero-point energy. A member may never have been made. Each ion has the lowest form that any start reached. Other isomers weren't searched for, and may lie lower. The check that follows covers only the members that are marked as within it. On 36 measured adiabatic electron affinities of transition metals' compounds (mostly oxides and carbonyls, with only two halides), ωB97M-V is off by a mean of 0.20 eV (9.8%), which passes the limit of 12% that was set beforehand, as do its trends."], "members": [{"member": "MnOF2 (X = F)", "note": "In the reference determinant of CCSD(T), MnOF2 is a mixture of spins (⟨S²⟩ is 4.24, against 3.75 for a pure quartet), which makes CCSD(T) and B2GP-PLYP-D3(BJ) less sure. In the reference determinant of B2GP-PLYP-D3(BJ), MnOF2⁻ is a mixture of spins (⟨S²⟩ is 6.68, against 6.00 for a pure quintet), which makes B2GP-PLYP-D3(BJ) less sure.", "ωB97M-V": 3.1, "PBE0-D3(BJ)": 2.92, "r²SCAN-D4": 2.54, "B2GP-PLYP-D3(BJ)": 3.33, "CCSD(T)": 2.93}, {"member": "MnOCl2 (X = Cl)", "note": "CCSD(T) is unsure, since its triples move it by 0.69 eV for this value. In the reference determinant of CCSD(T), MnOCl2 is a mixture of spins (⟨S²⟩ is 4.33, against 3.75 for a pure quartet), which makes CCSD(T) and B2GP-PLYP-D3(BJ) less sure. Its own record has more doubts.", "ωB97M-V": 3.65, "PBE0-D3(BJ)": 3.41, "r²SCAN-D4": 2.91, "B2GP-PLYP-D3(BJ)": 3.84, "CCSD(T)": 3.39}, {"member": "MnOBr2 (X = Br)", "note": "CCSD(T) is unsure, since its triples move it by 0.72 eV for this value. In the reference determinant of CCSD(T), MnOBr2 is a mixture of spins (⟨S²⟩ is 4.36, against 3.75 for a pure quartet), which makes CCSD(T) and B2GP-PLYP-D3(BJ) less sure. Its own record has more doubts.", "ωB97M-V": 3.77, "PBE0-D3(BJ)": 3.5, "r²SCAN-D4": 2.97, "B2GP-PLYP-D3(BJ)": 3.93, "CCSD(T)": 3.49}, {"member": "MnO(OH)2 (X = OH, hydroxo)", "note": "In the reference determinant of CCSD(T), MnO(OH)2 is a mixture of spins (⟨S²⟩ is 4.18, against 3.75 for a pure quartet), which makes CCSD(T) and B2GP-PLYP-D3(BJ) less sure. In the reference determinant of B2GP-PLYP-D3(BJ), MnO(OH)2⁻ is a mixture of spins (⟨S²⟩ is 6.52, against 6.00 for a pure quintet), which makes B2GP-PLYP-D3(BJ) less sure.", "ωB97M-V": 2.37, "PBE0-D3(BJ)": 2.16, "r²SCAN-D4": 1.8, "B2GP-PLYP-D3(BJ)": 2.59, "CCSD(T)": 2.23}], "agreement": {"margin": 0.05, "all methods": {"on_each_member's_sign": {"agree": 4, "disagree": 0}, "on_each_pair's_order": {"agree": 6, "disagree": 0}}, "PBE0-D3(BJ) against ωB97M-V": {"on_each_member's_sign": {"agree": 4, "disagree": 0}, "on_each_pair's_order": {"agree": 6, "disagree": 0}, "mean_difference": -0.225, "mean_absolute_difference_as_percent_of_the_mean_size": 7.0, "mean_absolute_difference_in_changes_between_members_as_percent_of_their_mean_size": 6.3}, "r²SCAN-D4 against ωB97M-V": {"on_each_member's_sign": {"agree": 4, "disagree": 0}, "on_each_pair's_order": {"agree": 6, "disagree": 0}, "mean_difference": -0.667, "mean_absolute_difference_as_percent_of_the_mean_size": 20.7, "mean_absolute_difference_in_changes_between_members_as_percent_of_their_mean_size": 18.7}, "B2GP-PLYP-D3(BJ) against ωB97M-V": {"on_each_member's_sign": {"agree": 4, "disagree": 0}, "on_each_pair's_order": {"agree": 6, "disagree": 0}, "mean_difference": 0.2, "mean_absolute_difference_as_percent_of_the_mean_size": 6.2, "mean_absolute_difference_in_changes_between_members_as_percent_of_their_mean_size": 5.1}, "CCSD(T) against ωB97M-V": {"on_each_member's_sign": {"agree": 4, "disagree": 0}, "on_each_pair's_order": {"agree": 6, "disagree": 0}, "mean_difference": -0.212, "mean_absolute_difference_as_percent_of_the_mean_size": 6.6, "mean_absolute_difference_in_changes_between_members_as_percent_of_their_mean_size": 10.7}}}, {"quantity": "the peak of the total cross section for ionisation by electrons, in Å²", "methods_and_checks": ["The binary-encounter-Bethe (BEB) model, on PySCF's Hartree–Fock orbitals with its threshold moved to DFT's ionisation energy, or on G₀W₀'s levels from ωB97X-D3(BJ). Both have core potentials beyond Ne. On 1 measured peak cross section of a transition metal's compound, BEB on Hartree–Fock's levels is off by 0.30 Å² (2.0%), but that is too few to judge."], "members": [{"member": "MnOF2 (X = F)", "note": "In the reference determinant of CCSD(T), MnOF2 is a mixture of spins (⟨S²⟩ is 4.24, against 3.75 for a pure quartet), which makes CCSD(T) and B2GP-PLYP-D3(BJ) less sure.", "BEB on Hartree–Fock's levels": 5.78, "BEB on G₀W₀'s levels": 7.08}, {"member": "MnOCl2 (X = Cl)", "note": "In the reference determinant of CCSD(T), MnOCl2 is a mixture of spins (⟨S²⟩ is 4.33, against 3.75 for a pure quartet), which makes CCSD(T) and B2GP-PLYP-D3(BJ) less sure.", "BEB on Hartree–Fock's levels": 9.79, "BEB on G₀W₀'s levels": 11.1}, {"member": "MnOBr2 (X = Br)", "note": "In the reference determinant of CCSD(T), MnOBr2 is a mixture of spins (⟨S²⟩ is 4.36, against 3.75 for a pure quartet), which makes CCSD(T) and B2GP-PLYP-D3(BJ) less sure.", "BEB on Hartree–Fock's levels": 11.5, "BEB on G₀W₀'s levels": 12.6}, {"member": "MnO(OH)2 (X = OH, hydroxo)", "note": "In the reference determinant of CCSD(T), MnO(OH)2 is a mixture of spins (⟨S²⟩ is 4.18, against 3.75 for a pure quartet), which makes CCSD(T) and B2GP-PLYP-D3(BJ) less sure.", "BEB on Hartree–Fock's levels": 7.61, "BEB on G₀W₀'s levels": 9.11}], "agreement": {"BEB on G₀W₀'s levels against BEB on Hartree–Fock's levels": {"on_each_member's_sign": {"agree": 4, "disagree": 0}, "on_each_pair's_order": {"agree": 6, "disagree": 0}, "mean_difference": 1.3, "mean_absolute_difference_as_percent_of_the_mean_size": 15.0, "mean_absolute_difference_in_changes_between_members_as_percent_of_their_mean_size": 6.3}}}, {"quantity": "the mean static electronic polarisability, in Å³", "methods_and_checks": ["ωB97M-V without its VV10 term, in PySCF, with all electrons in x2c-TZVPPall and diffuse functions. The polarisability is the electronic part alone, from the dipole in small static fields. The check that follows covers only the members that are marked as within it. On 16 measured polarisabilities (of hydrides, halides, three metallocenes and OsO4), ωB97M-V is off by a mean of 0.31 Å³ (3.6%), which passes the limit of 6% that was set beforehand, as do its trends."], "members": [{"member": "MnOF2 (X = F)", "note": "In the reference determinant of CCSD(T), MnOF2 is a mixture of spins (⟨S²⟩ is 4.24, against 3.75 for a pure quartet), which makes CCSD(T) and B2GP-PLYP-D3(BJ) less sure.", "ωB97M-V": 4.77}, {"member": "MnOCl2 (X = Cl)", "note": "In the reference determinant of CCSD(T), MnOCl2 is a mixture of spins (⟨S²⟩ is 4.33, against 3.75 for a pure quartet), which makes CCSD(T) and B2GP-PLYP-D3(BJ) less sure.", "ωB97M-V": 9.49}, {"member": "MnOBr2 (X = Br)", "note": "In the reference determinant of CCSD(T), MnOBr2 is a mixture of spins (⟨S²⟩ is 4.36, against 3.75 for a pure quartet), which makes CCSD(T) and B2GP-PLYP-D3(BJ) less sure.", "ωB97M-V": 12.0}, {"member": "MnO(OH)2 (X = OH, hydroxo)", "note": "In the reference determinant of CCSD(T), MnO(OH)2 is a mixture of spins (⟨S²⟩ is 4.18, against 3.75 for a pure quartet), which makes CCSD(T) and B2GP-PLYP-D3(BJ) less sure.", "ωB97M-V": 6.54}]}]}